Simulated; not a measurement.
{"formula": "TiTa2Rh3", "space_group": "Cmmm", "property": "magnetic ground state among collinear orders", "method": {"name": "r²SCAN", "program": "dft", "known_error": "On metals with no moment on V to Ni or in an f shell in our tests, it told rightly whether a magnet has a net moment or is an antiferromagnet in 4 of 7, gave moments to 7 of 18 that have no magnetic order, and made weak magnets' moments several times too large. Its competing phases and elements may have used any of our builds. Put on one zero, their energies agreed within 0.13 meV per atom in nine of ten, but about one magnetic run in fifty ended in another state."}, "notes": ["The moments are spins alone, and a site's is that within a sphere whose radius is about 0.4 of its atom's shortest bond.", "A label such as Ta1 counts that element's sites, in the structure's order.", "The values with spin–orbit coupling rest on a further run, with no atom moved and the spins started along c. All the others leave it out.", "The polarisation is averaged over about 0.1 eV."], "caution": "Some of these results are doubtful; see the notes after them.", "structure": {"cell": {"a": 4.092, "b": 12.259, "c": 7.339}, "sites": [["Ti", "4i", 0, 0.3306, 0], ["Ta", "2a", 0, 0, 0], ["Ta", "2d", 0, 0, 0.5], ["Ta", "4j", 0, 0.3338, 0.5], ["Rh", "4l", 0, 0.5, 0.2354], ["Rh", "8n", 0, 0.1668, 0.2361]], "relaxed_in": "r²SCAN", "starting_structure": "a calculated one from the Alexandria database"}, "values": {"magnetic_order": "ferromagnetic", "kind_of_order_is_decided_in_this_method": false, "net_moment_μB_per_formula_unit": 0.17, "magnetisation_T": 0.021, "site_moments_μB": {"Ti": 0.1, "Ta1": 0.05}, "spin_polarisation_at_fermi_level_percent": 5, "with_spin_orbit": {"sizes_of_spin_moments_μB": {"Ti": 0.15}, "net_spin_moment_μB_per_formula_unit": 0.29}, "without_it_on_the_same_k_points": {"sizes_of_spin_moments_μB": {"Ti": 0.15}, "net_spin_moment_μB_per_formula_unit": 0.32}, "list_of_orders": [{"order": "parallel spins", "energy_meV_per_magnetic_atom": 0}, {"order": "no moments", "energy_meV_per_magnetic_atom": 3.0}]}, "ground_state": {"method": "r²SCAN", "program": "dft", "energy_above_hull_meV_per_atom": 44}, "notes_on_the_results": {"notes": ["By their coarse meshes of k-points, the list's energies can be several meV off.", "The magnetic order is undecided, since the lowest states are too close to rank with confidence. The values are for one of them. DFT often gives a metal weak moments that the real one lacks, so this one's may not be real.", "No state is clearly lower than this one, of those found from 13 collinear starts. The list's distances and energies, per Ti, are from rougher runs with fewer k-points, on the structure relaxed from parallel spins. With the full k-points, and relaxed only where that promised a gain, the best other state lies 0.1 meV per Ti higher. One rougher run, whose opposed spins are slight within the atomic spheres, ended 0.7 meV per Ti above parallel spins, and isn't counted among the other states.", "Its states at the Fermi level have no value with spin–orbit coupling, since the ground state and the further runs with it and without it don't all have the same net moment, which may or may not be the coupling's doing."]}}